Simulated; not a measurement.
{"formula": "Hf3ZrSe8", "space_group": "R-3m", "property": "band gap under pressure", "method": {"name": "r²SCAN+rVV10, from cells of slightly less and more volume with the shape and atoms relaxed, at 0 K", "program": "dft", "known_error": "In our tests of r²SCAN on nine mostly stiff crystals without moments, the gap's dE/d ln V was on average 1.0 eV from the measured one and its dE/dP 7 meV per GPa, though a soft crystal's error per GPa can be many times that."}, "notes": ["Its molecules, chains or layers are only weakly bound to one another, so the modulus, and any slope per GPa, is rough.", "The slopes leave out spin–orbit coupling, which can change them.", "The remaining notes are on the crystal's structure and ground state.", "With spin–orbit coupling a gap in r²SCAN+rVV10 is usually too narrow, so it needn't be nearer the real one than the gap without."], "caution": "The crystal's structure or ground state is in some doubt; see the notes after the results.", "values": {"gap_slope_with_pressure_meV_per_GPa": -118, "gap_slope_with_log_volume_eV": 3.18, "least_direct_gap_slope_with_log_volume_eV": 3.18, "hydrostatic_bulk_modulus_GPa": 26.9}, "structure": {"cell": {"a": 7.526, "c": 19.068}, "sites": [["Hf", "9d", 0.5, 0, 0.5], ["Zr", "3b", 0, 0, 0.5], ["Se", "6c", 0, 0, 0.2483], ["Se", "18h", 0.1654, 0.8346, 0.0848]], "relaxed_in": "r²SCAN+rVV10", "starting_structure": "a calculated one from the Alexandria database"}, "ground_state": {"method": "r²SCAN+rVV10", "program": "dft", "energy_above_hull_meV_per_atom": 9, "band_gap_eV": 0.62, "band_gap_with_spin_orbit_eV": 0.45, "magnetic_order": "none"}, "notes_on_the_results": {"notes": ["With 2% less and more volume (steps of 0.02 in ln V), and the shape and atoms relaxed, the pressure changes by +0.60 and −0.47 GPa, which is a bulk modulus of 26.9 GPa. Each 1% of volume changes a by 0.14% and c by 0.72%.", "The r²SCAN+rVV10 gap changes by −64 meV when squeezed and by +64 meV when stretched, so dE/d ln V is 3.18 eV and dE/dP is −117.9 meV per GPa.", "The gap stays direct, so the least direct gap has nearly the same slope.", "The remaining notes are on the crystal's structure and ground state.", "The crystal's relaxation began in space group C2/m with 12 atoms in the primitive cell, and ended within 0.03 Å of the higher symmetry of space group R-3m.", "At its size, the gap in r²SCAN+rVV10 is typically 20 to 40% too narrow, by our tests, and can be under half the real one."]}, "run_times": {"this_property": ["r²SCAN+rVV10 relaxation in a fixed cell, 9 runs (12 atoms, 5×5×5 k-mesh): from 9 s (1 step) to 23 s (4 steps) on 16 vCPUs (AMD EPYC), summing to 2.6 min.", "r²SCAN+rVV10 single point with band energies, 3 runs (12 atoms): from 13 s to 16 s (both of those: 4×4×4 k-mesh, bands at 51 k-points) on 16 vCPUs (AMD EPYC), summing to 43 s.", "Together these used 53 vCPU-minutes."]}}